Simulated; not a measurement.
{"formula": "Mn4CrSe8", "space_group": "R-3m", "property": "plasma frequency and Fermi velocity", "method": {"name": "r²SCAN", "program": "The DFT code and BoltzTraP2 26.3.1", "known_error": "In our tests on 28 metals, its plasma frequencies missed the measured ones by 13% in the median and were mostly too high, most of all in the magnets Fe and FeSn, at 1.7 and 2.6 times the measured."}, "notes": ["BoltzTraP2 interpolated the bands from 85 irreducible k-points. The sums over the Fermi surface are at 300 K, without spin–orbit coupling. The plasma frequency is Drude's, unscreened. All electrons are taken to have one mean free path λ, which isn't calculated. Correlations that make electrons heavier are left out.", "These are the figures of the magnetic order that is given, and can change much with that order.", "The remaining notes are on the crystal's structure and ground state.", "Without a U, r²SCAN can turn an insulating sulfide or selenide with moments into a metal, as r²SCAN did GaV₄S₈ in our tests, though most such metals had no gap in HSE06 either.", "r²SCAN can give a metal moments that are too large, or that the real one lacks, and can choose the wrong order."], "caution": "The crystal's structure or ground state is in some doubt; see the notes after the results.", "structure": {"cell": {"a": 7.297, "c": 18.141}, "sites": [["Mn", "3a", 0, 0, 0], ["Mn", "9e", 0.5, 0, 0], ["Cr", "3b", 0, 0, 0.5], ["Se", "6c", 0, 0, 0.2573], ["Se", "18h", 0.1608, 0.8392, 0.586]], "relaxed_in": "r²SCAN", "starting_structure": "a calculated one from the Alexandria database"}, "values": {"plasma_frequency_eV": 2.28, "rms_fermi_velocity_1e5_m_per_s": 3.79, "resistivity_times_mean_free_path_1e-16_ohm_m2": 37.2, "lowest_plasma_frequency_eV": 2.21, "highest_plasma_frequency_eV": 2.32, "resistivity_times_mean_free_path_along_best_axis_1e-16_ohm_m2": 36.4, "resistivity_times_mean_free_path_along_worst_axis_1e-16_ohm_m2": 38.8, "spin_polarisation_of_current_percent": 100}, "ground_state": {"method": "r²SCAN", "program": "dft", "energy_above_hull_meV_per_atom": 34, "magnetic_order": "ferromagnetic"}, "notes_on_the_results": {"notes": ["The plasma frequency is 2.32 eV in the ab plane and 2.21 along c, with a root mean square of 2.28.", "The resistivity times λ is 36.4 × 10⁻¹⁶ Ω m² in the ab plane and 38.8 along c, with a harmonic mean of 37.2.", "The mean plasma frequency is 2.28 eV for the majority spin and 0.00 eV for the minority spin, which add in squares. In these sums the two spins have 0.30 and 0.00 states per eV and atom. With one relaxation time, the current's spin polarisation is 100%, in favour of the majority spin.", "The remaining notes are on the crystal's structure and ground state.", "The Mn ions lie on a symmetry axis and, by a rough count from the net moment, may have their d level partly filled, and no run started from a Jahn–Teller distortion that alternates from ion to ion. So r²SCAN could have missed a gap that needs such a distortion, or an order of the orbitals or charges."]}, "run_times": {"this_property": ["r²SCAN single point with band energies, 3 runs (13 atoms, 7×7×7 k-mesh, spin-polarised): from 21 s (bands at 40 k-points) to 56 s (bands at 320 k-points) on 16 vCPUs, summing to 1.7 min.", "BoltzTraP2, band interpolation and Boltzmann transport, 2 runs (13 atoms, 13 bands): 3 s (85 irreducible k-points) and 4 s (40 irreducible k-points) on 4 vCPUs (Intel Xeon).", "Together these used 27 vCPU-minutes."]}}